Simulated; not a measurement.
{"step": "CH3CNC(CH2)CH2* → CH2C(CH2)NCCH2* + H*", "face": "CoSi₂(110)", "about": "Part of a network of reactions for the thermal atomic layer deposition of CoSi2 on itself. The slab was cut from the crystal at rev-vdW-DF2's lattice (a = 5.349 Å), and is 7.6 Å thick, with its lowest 60% of atoms held and Co and Si outermost. In rev-vdW-DF2 its surface energy is 16% above that of the lowest face that was tried, (111), at chemical potentials midway between those of the film's equilibria with its two neighbouring solids. In rev-vdW-DF2's tests of this slab with Cl, CO and an adatom, a finer k-mesh than the energies' moved an energy of adsorption by up to 0.03 eV (1.8%), a wider cell (where the site was the same) by 0.02 eV (1.3%), and more held layers by 0.03 eV (1.8%), where the percentages are of those energies' mean size.", "method": "Plane-wave PAW DFT in our DFT code. rev-vdW-DF2 made the structures and vibrations, from starts that learned potentials proposed, and r²SCAN+rVV10, optB88-vdW and RPBE are single points on those structures. optB88-vdW is close kin to rev-vdW-DF2, so their agreement shows little, and RPBE has no dispersion, so it binds large fragments too weakly. A star marks what is adsorbed. Each fragment is alone in its cell on a clean face, where a film that grows is crowded and rough. Energies are electronic, with no zero-point energy unless they say so. The slab is Co30Si60, with its lowest 54 atoms held, in a cell of 1.21 nm² by 25 Å, with a dipole correction. Its k-mesh is 2×2 shifted for structures and 3×3 shifted for energies, which are extrapolated from a Gaussian smearing of 0.2 eV. Each energy had a search for lower electronic states. rev-vdW-DF2's also tested for a magnet, and the other methods have spin only where it found one. Wavenumbers are with the slab held still, so by the reduced mass the stretch of a bond to one of its atoms is too low, by up to about half where that atom is much the lighter. Reactants and products are each at their lowest found, and apart, from runs that aren't among those timed here. Atoms count as bonded within 1.22 times the sum of their covalent radii plus 0.1 Å, and hollows of different stacking aren't told apart.", "search": "The learned potential PET-MAD began 18 scans and 40 guesses with the bonds half made, and refined the lowest, which it also tried at 24 other places. Another learned potential climbed from 32 copies of the lowest tops. DFT tried 3 of the lowest paths, and a lower one may exist. Moves between sites and conformers are taken to be faster than the step. One calculator jumped between all these structures, which is the likely cause of any warning on its trajectory's energy.", "known_errors": ["Against 15 barriers of small molecules on Ru, Rh, Ir and NiAl, derived from measurements (three are those of functionals that match molecular beams, one of them RPBE), the mean absolute error was 0.41 eV (46% of the mean size) in rev-vdW-DF2, 0.50 (55%) in r²SCAN+rVV10, 0.35 (39%) in optB88-vdW and 0.16 (18%) in RPBE. On average rev-vdW-DF2 put the 7 from the gas 0.56 eV (77%) too low, the 5 splittings on the surface 0.29 eV (31%) too low and the 3 recombinations 0.28 eV (22%) too high. In rev-vdW-DF2, 29 differences between them of over 0.2 eV (0.87 on average) were 58% off, and 86% had the right sign. So rev-vdW-DF2 missed our pass mark (0.2 eV and 25%, with differences under 50% off and 85% right in sign). RPBE met it. Trends between faces are barely tested. No measured case had a halogen, a precursor or a large ligand, or was on Mo or a silicide.", "A random 162 steps were searched again on PET-MAD alone, about three times as hard and from another seed. In rev-vdW-DF2 its top was over 0.1 eV lower (about 14% of a typical barrier) in 24, and that much higher in 11. Only 10 of the lower ones were converged saddles that lead to the products, and those were at most 0.5 eV lower.", "As a test of the program alone, VASP made r²SCAN+rVV10 single points on the same structures for 1099 steps of smaller fragments without spin. Its barriers differed from our DFT code's by a mean 0.004 eV (0.6% of their mean size), and by at most 0.03."], "outcome": "The top is a saddle that was converged on DFT's forces, with a negative curvature along its mode. DFT relaxations from its two sides gave the structures before and after it. Those could stop at 0.05 eV/Å, so either may be a shelf and no true minimum.", "top_above_the_reactants_eV": {"rev-vdW-DF2": 0.58, "r²SCAN+rVV10": 0.51, "optB88-vdW": 0.68, "RPBE": 0.8, "range": "0.29 eV, 45% of their mean size (0.17 eV without RPBE)"}, "reaction_energy_eV": {"rev-vdW-DF2": 0.21, "r²SCAN+rVV10": 0.06, "optB88-vdW": 0.31, "RPBE": 0.33, "range": "0.27 eV, 119% of their mean size (0.25 eV without RPBE)", "signs": "agree"}, "rates": {"about": "By transition-state theory, at kT/h over the highest in free energy of the top and the two sides, with no tunnelling, diffusion or count of equivalent paths. Where two fragments meet, a constant is per site, and is to be multiplied by both coverages. The adsorbate's atoms vibrate harmonically on a rigid slab, with imaginary modes and those under 50 cm⁻¹ raised to that, which understates the entropy of what is loosely bound.", "°C": [200, 300, 400], "forward": {"rev-vdW-DF2_zero_point_change_to_the_top_eV": -0.09, "rev-vdW-DF2_prefactor_over_the_top_at_300_°C_per_s": "3.4e+12", "log10_rate_constant_per_s": {"rev-vdW-DF2": [7.2, 8.2, 8.8], "r²SCAN+rVV10": [8.0, 8.8, 9.4], "optB88-vdW": [6.2, 7.3, 8.1], "RPBE": [4.9, 6.3, 7.2], "range": [3.1, 2.5, 2.2], "range_without_RPBE": [1.8, 1.5, 1.3]}}, "backward": {"rev-vdW-DF2_zero_point_change_to_the_top_eV": 0.03, "rev-vdW-DF2_prefactor_over_the_top_at_300_°C_per_s": "3.9e+12", "log10_rate_constant_per_s": {"rev-vdW-DF2": [8.3, 9.1, 9.6], "r²SCAN+rVV10": [7.5, 8.4, 9.0], "optB88-vdW": [8.4, 9.1, 9.6], "RPBE": [7.3, 8.2, 8.8], "range": [1.1, 0.9, 0.8], "range_without_RPBE": [0.9, 0.7, 0.6]}}}, "in_rev-vdW-DF2": {"apart": {"CH3CNC(CH2)CH2*": "C to 1 Co and 1 Si; C to 1 Si; N to 1 Co; C to 2 Si", "CH2C(CH2)NCCH2*": "C to 1 Co (×3); C to 1 Si (×2); N to 1 Si", "H*": "H to 1 Co and 1 Si"}, "along_the_path": {"before": {"eV_against_the_top_on_the_structures_mesh": -0.14, "parting_C10–H12_Å": 1.18, "bonded": "C to 1 Si (×2); N to 1 Si; C to 1 Co and 1 Si; C to 1 Co; H to 1 Co"}, "top": {"eV_against_the_top_on_the_structures_mesh": 0.0, "parting_C10–H12_Å": 1.54, "bonded": "C to 1 Si (×2); N to 1 Si; C to 1 Co and 1 Si; C to 1 Co; H to 1 Co"}, "after": {"eV_against_the_top_on_the_structures_mesh": -0.27, "parting_C10–H12_Å": 2.33, "bonded": "C to 1 Si (×2); N to 1 Si; C to 1 Co and 1 Si; C to 1 Co; H to 1 Co and 1 Si"}}, "at_the_top": {"bonds_to_the_slab_Å": {"C1–Si(s)": [2.04], "C5–Si(s)": [1.98], "N8–Si(s)": [1.94], "C9–Si(s)": [1.88], "C9–Co(s)": [1.97], "C10–Co(s)": [2.1], "H12–Co(s)": [1.55]}, "own_bonds_Å": {"C1–C4": 1.47, "C4–C5": 1.45, "C4–N8": 1.32, "N8–C9": 1.43, "C9–C10": 1.44}, "bader_charge_e": -2.21, "bader_charges_e": {"C1": -0.5, "C4": 0.53, "C5": -0.53, "N8": -1.39, "C9": -0.44, "C10": -0.09}, "work_function_eV": {"clean": 5.09, "with_it": 4.29}, "d_band_centre_of_the_bonded_atoms_when_clean_eV": -1.17, "largest_move_of_a_slab_atom_Å": 0.41, "wavenumbers_cm-1": "814i 148 201 251 291 295 352 383 419 449 466 526 571 659 688 727 742 860 919 960 972 1030 1042 1068 1093 1153 1237 1279 1399 1410 1417 1470 1811 2968 2969 2986 3035 3056 3069", "structure_Å": "C1 0.00 0.00 1.92; H2 0.90 -0.44 2.38; H3 -0.90 -0.31 2.47; C4 0.10 1.46 1.78; C5 -1.04 2.37 1.81; H6 -0.77 3.36 2.20; H7 -1.92 1.97 2.31; N8 1.23 2.03 1.38; C9 2.45 1.28 1.34; C10 3.50 1.85 2.13; H11 3.19 2.59 2.87; H12 4.29 2.90 1.32; H13 4.32 1.20 2.45; Si(s) -0.16 -0.86 0.08; Si(s) -1.51 2.58 -0.10; Si(s) 1.41 3.44 0.07; Co(s) 3.56 2.31 0.08; Si(s) 2.74 -0.03 0.01"}}, "doubts": ["Some of these results are doubtful; see the notes after them."], "notes_on_the_results": {"doubts": ["CH3CNC(CH2)CH2* moves distant atoms of the slab by up to 0.48 Å, so its energy may include a change of the face itself."]}, "run_times": ["a search for a fragment's poses with the learned potential PET-MAD (103 atoms): 849 s on 16 vCPUs (Intel Xeon).", "a search for a step's saddles with the learned potential PET-MAD (103 atoms): 1,026 s on 16 vCPUs (AMD EPYC).", "rev-vdW-DF2 search for a saddle and its ends in our DFT code, with the learned potential PET-MAD choosing the steps, 2 runs (103 atoms): 810 to 1,522 s each on 16 vCPUs (Intel Xeon).", "rev-vdW-DF2 relaxation of a slab in our DFT code (90 atoms): 25 s on 16 vCPUs (AMD EPYC).", "rev-vdW-DF2 single point on a slab in our DFT code, with a search for lower electronic states, 3 runs (90 to 103 atoms): 59 to 470 s each on 16 vCPUs (AMD EPYC, Intel Xeon).", "r²SCAN+rVV10 single point on a slab in our DFT code, with a search for lower electronic states, 2 runs (90 to 103 atoms): 132 to 190 s each on 16 vCPUs (AMD EPYC).", "optB88-vdW single point on a slab in our DFT code, with a search for lower electronic states, 2 runs (90 to 103 atoms): 56 to 154 s each on 16 vCPUs (AMD EPYC, Intel Xeon).", "RPBE single point on a slab in our DFT code, with a search for lower electronic states, 2 runs (90 to 103 atoms): 38 to 43 s each on 16 vCPUs (AMD EPYC).", "searches for saddles and their ends with a learned potential, and not DFT (103 atoms): 7 s on one shared H100.", "rev-vdW-DF2 force constants of an adsorbate by finite differences in our DFT code, 3 runs (103 atoms): 343 to 1,003 s each on 16 vCPUs (AMD EPYC, Intel Xeon)."]}